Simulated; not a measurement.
{"formula": "RbKBr2", "space_group": "R-3m", "property": "spin–orbit splittings at the band edges", "method": {"name": "r²SCAN with spin–orbit coupling", "program": "dft", "known_error": "In our tests on 11 semiconductors with no atom heavier than tellurium, r²SCAN's split-off energies were typically 5% under the measured ones (in Carrier and Wei, arXiv:cond-mat/0403409), while its gaps are usually too narrow, and its spin splittings have had only one test against measurement (Sakano et al., arXiv:1205.3005)."}, "notes": ["The bands, and so the gap, were made self-consistent with spin–orbit coupling, with no atom moved.", "The crystal has an inversion, which with time reversal keeps every level twofold, so no band's spins are split.", "The remaining notes are on the crystal's structure and ground state.", "The gap of a halide in r²SCAN+rVV10 is typically 25 to 35% too narrow, by our tests."], "values": {"r²SCAN_gap_without_the_coupling_eV": 5.04, "r²SCAN_gap_with_the_coupling_eV": 4.89, "valence_top_at": "Γ", "conduction_bottom_at": "Γ", "valence_spin_splitting_meV": 0, "valence_spin_splitting_coefficient_α_eV_Å": 0, "conduction_spin_splitting_meV": 0, "conduction_spin_splitting_coefficient_α_eV_Å": 0}, "structure": {"cell": {"a": 4.726, "c": 23.247}, "sites": [["Rb", "3a", 0, 0, 0], ["K", "3b", 0, 0, 0.5], ["Br", "6c", 0, 0, 0.2457]], "relaxed_in": "r²SCAN+rVV10", "starting_structure": "a calculated one from the Alexandria database"}, "ground_state": {"method": "r²SCAN+rVV10", "program": "dft", "energy_above_hull_meV_per_atom": 4, "magnetic_order": "none"}, "notes_on_the_results": {"notes": ["Without the coupling, the valence edge at Γ has three levels within 4.3 meV. With it, the second pair of levels there lies 3.4 meV lower than the first, and the third 368 meV lower. The closest fit to one threefold level has a split-off energy of 366 meV. That doesn't count as a value, since without the coupling another level lies 352 meV lower, and the coupling here may be strong enough to mingle the two.", "Without the coupling, the conduction edge isn't a threefold level that lies clear of the other bands, so it gets no split-off energy."]}, "run_times": {"this_property": ["r²SCAN single point, 2 runs (4 atoms): 4 s (64 k-points) and 6 s (256 k-points) on 4 vCPUs (Intel Xeon).", "r²SCAN single point with band energies, 2 runs (4 atoms, 64 k-points): 4 s (bands at 3 k-points) and 7 s (bands at 48 k-points) on 4 vCPUs (Intel Xeon).", "r²SCAN+SOC single point with band energies (4 atoms, 64 k-points, with a search for the band edges over many further k-points): 7 s on 16 vCPUs (AMD EPYC).", "Together these used 3.3 vCPU-minutes."]}}